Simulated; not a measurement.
{"formula": "CoPd2", "space_group": "Immm", "property": "optical response and colour of a metal", "method": {"name": "r²SCAN", "program": "dft", "known_error": "In our tests on 21 metals, its reflectance near 633 nm missed the measured one by 4 percentage points in the median, but by 19 to 28 in copper, TiN and AuAl₂, and in an earlier test by 38 in VN."}, "notes": ["The spectrum is that of independent particles, without local fields or spin–orbit coupling. The free electrons' damping isn't calculated, but taken as 0.1 eV. The transitions between bands are smeared by 0.1 eV, and their lifetimes, which would smooth peaks and dips, are left out.", "A reflectance is a flat surface's at normal incidence, and the colour is that of its mirror reflection in daylight. They and ε are means over polarisations. The film is free-standing and has that mean ε, and the sunlight is AM1.5G. The sphere is far smaller than the wavelength, and a value for a range is a mean over photon energy.", "These are the figures of the magnetic order that is given, and can change much with that order. The plasma energy and colour can be far off if the moments are false.", "The lowest plasmon is taken as the first energy at which ε₁ rises through zero with an ε₂ under 2, or under 5 if that zero is sharp.", "The remaining notes are on the crystal's structure and ground state.", "r²SCAN puts the magnetic metals Cr, Fe and Co too low in energy beside many of their compounds, so one that has been made can seem unstable, most of all where that element is among its competing phases.", "r²SCAN can give a metal moments that are too large, or that the real one lacks, and can choose the wrong order."], "caution": "The crystal's structure or ground state is in some doubt; see the notes after the results.", "structure": {"cell": {"a": 2.7, "b": 3.754, "c": 8.209}, "sites": [["Co", "2a", 0, 0, 0], ["Pd", "4i", 0, 0, 0.3388]], "relaxed_in": "r²SCAN", "starting_structure": "a calculated one, made by putting other elements into a structure from the Materials Project or the Crystallography Open Database and relaxing it with the learned potential PET-OMat"}, "values": {"unscreened_plasma_energy_of_free_electrons_eV": 6.38, "least_unscreened_plasma_energy_over_polarisations_eV": 5.63, "polarisation_of_plasmon_and_onset": "along a", "lowest_plasmon_eV": null, "interband_onset_eV": null, "reflectance_percent": {"450 nm": 63, "550 nm": 67, "633 nm": 68, "650 nm": 68}, "permittivity_at_633_nm": {"ε1": -12, "ε2": 26}, "interband_ε2": {"0.5 eV": 38, "0.75 eV": 32, "1 eV": 38, "1.25 eV": 32, "1.5 eV": 33, "2 eV": 25, "3 eV": 13, "5 eV": 5.2}, "plasmonic_quality_−ε1/ε2_at_633_nm": 0.47, "colour_CIELAB": {"L*": 86, "a*": -1, "b*": 3, "C*": 3}, "sunlight_absorbed_by_an_opaque_piece_percent": 31, "daylight_through_a_10_nm_film_percent": 17, "width_of_hyperbolic_range_eV": 0.0, "absorption_of_a_small_sphere_in_water_um2_per_um3": {"400 to 700 nm": 14, "700 to 1350 nm": 3.8}, "mean_interband_ε2_from_800_to_2500_nm": 34}, "ground_state": {"method": "r²SCAN", "program": "dft", "energy_above_hull_meV_per_atom": 32, "magnetic_order": "ferromagnetic"}, "notes_on_the_results": {"notes": ["The free electrons' plasma energy is 6.38 eV (7.0 along a, 5.6 along b and 6.5 along c). The plasmon is given for light polarised along a, where the crystal conducts best. That polarisation's ε₁ first rises through zero at 7.75 eV, but with an ε₂ of 2.0 that is too damped to count as a plasmon. With such a loss a zero counts only if its width is under a fifth of its energy, and this one's width is 3.90 eV. That polarisation has no plasmon up to 24 eV. By axis, the lowest plasmons are: none under 8 eV (a zero at 7.75 eV is too damped) along a, none under 8 eV (a zero at 1.39 eV is too damped) along b and 7.97 eV along c.", "For light polarised along a, the ε₂ of the transitions between bands is already over 1 at 0.3 eV, the lowest energy that is looked at, so no onset is given.", "At 633 nm, depending on the polarisation, it reflects 69% along a, 69% along b and 66% along c, a contrast of 3 points.", "The absorption of a small sphere of it in water has no strong, clear peak between 0.5 and 5 eV, but rises to 101 μm² per μm³ by 5 eV. The sphere's plasmon needs ε₁ near −3.5 and a small ε₂.", "From 7.76 eV to 7.97 eV, ε₁ is negative for one polarisation and positive for another, and that is the widest of several such stretches. But to count as hyperbolic it has to be larger in size than ε₂ in both, and no such range is 0.05 eV wide. Within that stretch it comes nearest at 7.88 eV, where ε is 0.15 + 2.1i along a, 0.04 + 2.1i along b and −0.14 + 1.8i along c.", "The remaining notes are on the crystal's structure and ground state.", "The crystal lies 32 meV per atom above another structure of this formula, one from Alexandria in space group I4/mmm."]}, "run_times": {"this_property": ["r²SCAN single point with independent-particle optics (3 atoms, 5,184 k-points, 29 empty bands, spin-polarised): 4.5 min on 16 vCPUs (AMD EPYC)."]}}